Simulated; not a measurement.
{"material": "amorphous SiO₂/largely crystalline HfO₂ with an oxide layer of 75% Dy and 25% Sn", "family": "dipole layers between amorphous silica and largely crystalline hafnia", "design": {"dopant": "Dy", "codopant": "Sn", "share": 25}, "added_cations_1e14_per_cm2": {"Dy": 5.44, "Sn": 1.81}, "method": "Learned potentials made this structure. NEP89 quenched the two films, and PET-MAD relaxed them, and then, with every mass set to 25 u, melted the middle of the stack at 5000 K, held it at 3200 K for 4.5 ps, cooled it to 1400 K in 9 ps and then to 100 K, and relaxed it. r²SCAN in our DFT code at 500 eV (PAW, Γ point, dipole correction) then relaxed it for up to 12 steps, towards 0.12 eV/Å. Atoms tagged 0 stayed where the potentials put them, and those tagged 2 moved as one body. The undoped stacks' and crystalline oxides' values were calculated beforehand in our DFT code, with the same PAW files. A threshold shift is the vacuum step of a blank, which is the same stack with a layer of HfO₂, less this stack's. The learned potential is poor for open 4f shells, so it melted Y in place of Dy, and only the DFT relaxation tells the two apart. There Dy is trivalent, with its 4f electrons held in the core, so their levels are left out of the gap.", "check_against_measurements": "This method missed its check: for six elements, differences between mean shifts were 0.32 V off, where 0.25 was allowed and predicting no change gives 0.44. That supports a large change's direction, and not its size. The other quantities are unchecked. Measured with Dy alone, in other stacks: about −0.25 V from a 1 nm cap, of which an unknown share reached the interface (Van Elshocht et al., Journal of Vacuum Science and Technology B 27, 209, 2009). No measured shift was compared for Sn.", "limits": "There is no silicon channel, gate metal or fixed charge, and the layer was put at the interface by hand. The potentials have no explicit long-range electrostatics. PET-MAD's energies favour large dipoles more than r²SCAN's do, so it probably exaggerates differences between layers. The slab's free faces can set its gap. The melt's height is fixed by an assumed volume for each oxide, which the added thickness mostly repeats.", "note": "This is one small glass. Its step scatters from glass to glass by 0.6 to 1.2 V, depending on the layer, so only the mean of many is a prediction. A state's shares are as our DFT code divides it among the atoms, and another division would give other shares.", "caution": "Some of these results are doubtful; see the notes after them.", "zero_of_the_shifts": "The blank only adds HfO₂ to HfO₂, which should shift nothing, yet its vacuum step lies 0.26 ± 0.05 V from that of the stack with no layer, for an unknown cause. So the zero of these shifts is unsure by about that much, and those from the blank were mostly more negative than the measured ones. This layer's mean shift is negative from the blank and positive from the stack with no layer, so the calculation doesn't show which way it moves a threshold.", "threshold_shift_of_all_cells_V": {"mean": -0.245, "standard_error": 0.073, "cells": 123, "mean_from_the_stack_with_no_layer": 0.01}, "r2SCAN": {"vacuum_step_hafnia_less_silica_eV": -1.839, "slab_gap_eV": 3.934, "highest_filled_state_shares": {"O": 0.96, "Si": 0.02, "Hf": 0.0, "Dy": 0.01, "Sn": 0.01}, "lowest_empty_state_shares": {"O": 0.57, "Si": 0.04, "Hf": 0.05, "Dy": 0.04, "Sn": 0.31}, "threshold_shift_V": -0.057, "largest_force_left_eV_per_angstrom": 0.109, "dopants": {"Dy": {"effective_coordination_number": 4.88, "oxygen_bond_angstrom": 2.243, "share_of_its_oxygens_on_Si": 0.46, "share_of_its_oxygens_on_Hf": 0.5}, "Sn": {"effective_coordination_number": 4.32, "oxygen_bond_angstrom": 1.991, "share_of_its_oxygens_on_Si": 0.44, "share_of_its_oxygens_on_Hf": 0.33}}, "Si_O_Si_bridges": 41, "oxygens_on_one_Si": 14, "O_O_bonds": 0}, "structure_from_the_learned_potentials": {"cell_angstrom": [10.5, 10.5, 29.0], "elements": "O O O O Si Si O Si Si Si Si O O Si O O O O Si O O O Si O O O Si Si O Si Si Si Si O O O O Si O O O Si O Si O O O O Si O O O O O O Si Si O Si O O O O O Si O O O O Si O O Hf O O O O O O O O O O O O O O Hf O Hf O Hf O O Hf O O O O O Hf Hf O Hf O O O O O Hf O Hf Hf Hf O Hf O Hf O Hf O O O O O O Hf Hf Hf O Hf O O O Hf Hf Hf O O O O Hf Hf O O O Dy O O Dy O O Dy Dy O O O Dy Sn O Sn O Dy O O", "tags": "111001101011111101001001001001000101011101111011100000110100111010100101112111121122211222112212121121212222222112221212121211122212112121121112111111111111111111111", "positions_angstrom": [[1.787, 4.558, 13.312], [0.036, 6.393, 13.556], [9.658, 1.04, 14.853], [1.158, 9.436, 7.288], [10.282, 9.322, 8.094], [7.282, 6.088, 12.43], [5.115, 8.129, 13.199], [3.871, 9.848, 6.602], [9.684, 2.364, 13.957], [7.702, 5.45, 6.554], [4.114, 0.108, 9.499], [4.101, 7.031, 10.931], [1.26, 5.989, 11.097], [6.052, 0.566, 16.348], [6.471, 5.77, 13.776], [1.188, 3.472, 10.852], [6.388, 6.367, 6.355], [0.776, 0.24, 11.787], [8.786, 3.986, 8.947], [4.925, 8.612, 6.432], [10.197, 4.732, 9.238], [4.45, 1.598, 8.924], [5.206, 7.167, 7.115], [8.592, 10.154, 11.348], [5.641, 7.363, 8.68], [8.546, 9.056, 5.514], [3.779, 7.729, 12.375], [4.771, 2.083, 7.41], [7.656, 3.997, 5.819], [1.152, 4.817, 9.928], [1.164, 9.407, 5.676], [3.706, 4.853, 8.01], [9.131, 0.048, 5.917], [4.777, 5.021, 9.273], [3.899, 6.18, 7.075], [8.11, 3.298, 10.227], [9.299, 10.493, 7.547], [7.817, 3.406, 11.811], [4.607, 3.144, 14.635], [8.358, 4.912, 12.189], [9.624, 7.906, 7.634], [10.111, 9.742, 11.21], [2.772, 6.765, 13.242], [9.613, 7.758, 13.388], [2.897, 0.635, 13.449], [0.422, 7.996, 5.268], [2.758, 8.929, 12.088], [6.532, 6.376, 11.004], [5.265, 6.425, 9.967], [3.931, 3.467, 7.179], [6.352, 2.299, 7.278], [4.395, 0.877, 6.367], [0.125, 0.099, 5.211], [2.744, 9.601, 5.418], [7.0, 9.72, 16.264], [1.725, 3.202, 12.356], [9.46, 7.758, 5.998], [10.401, 8.447, 12.176], [7.792, 2.586, 6.625], [8.871, 6.288, 5.778], [8.078, 7.5, 12.768], [6.242, 3.366, 12.143], [7.589, 5.974, 16.294], [8.246, 1.367, 5.635], [2.35, 10.469, 12.02], [8.867, 2.793, 7.836], [5.356, 9.86, 10.161], [2.251, 5.004, 8.709], [7.91, 5.144, 8.159], [1.408, 6.04, 12.724], [3.472, 9.816, 8.19], [0.014, 9.38, 9.674], [1.806, 2.458, 18.326], [3.102, 7.737, 18.147], [1.398, 9.456, 23.786], [3.127, 4.256, 18.026], [0.57, 7.799, 18.034], [8.473, 4.172, 18.058], [5.617, 5.933, 19.781], [6.641, 5.957, 23.789], [3.092, 9.479, 20.087], [2.164, 2.442, 16.187], [1.713, 7.705, 21.97], [9.456, 9.46, 23.737], [9.452, 5.965, 23.744], [5.831, 0.628, 18.027], [8.346, 2.454, 20.065], [5.493, 0.708, 23.358], [4.243, 4.215, 21.776], [8.085, 5.961, 22.267], [5.604, 9.428, 19.866], [4.474, 7.666, 19.619], [4.243, 0.708, 21.772], [6.969, 4.21, 21.974], [7.127, 5.975, 18.351], [6.968, 0.709, 21.973], [0.537, 4.147, 18.0], [4.199, 5.968, 23.735], [8.352, 5.934, 20.057], [0.383, 5.957, 19.781], [5.497, 4.209, 23.361], [4.42, 0.686, 19.662], [6.967, 7.71, 21.976], [4.471, 4.222, 19.575], [1.716, 0.708, 21.969], [9.495, 0.709, 21.783], [9.455, 2.459, 23.738], [6.642, 9.46, 23.789], [1.714, 4.212, 21.964], [2.831, 9.457, 22.253], [4.2, 9.46, 23.726], [9.762, 0.71, 19.677], [1.827, 9.45, 18.363], [0.25, 0.707, 23.364], [9.494, 4.212, 21.784], [5.493, 7.709, 23.362], [0.536, 0.714, 18.026], [0.251, 4.208, 23.365], [8.418, 7.787, 18.187], [0.248, 7.706, 23.368], [0.398, 9.484, 19.888], [1.397, 5.954, 23.788], [8.353, 9.457, 20.149], [1.398, 2.461, 23.78], [5.975, 4.17, 17.951], [3.099, 0.696, 18.127], [7.115, 2.471, 18.395], [2.834, 5.959, 22.256], [8.083, 9.459, 22.265], [4.2, 2.46, 23.726], [9.773, 4.187, 19.662], [6.642, 2.459, 23.785], [5.616, 2.437, 19.773], [3.092, 2.478, 20.033], [8.085, 2.459, 22.264], [9.783, 7.728, 19.68], [2.832, 2.461, 22.251], [1.451, 5.791, 16.291], [8.411, 0.584, 18.131], [9.496, 7.706, 21.783], [3.111, 5.937, 20.063], [1.822, 6.054, 18.29], [7.1, 9.358, 18.493], [4.242, 7.708, 21.773], [5.894, 7.689, 17.952], [9.424, 8.396, 14.829], [6.411, 4.182, 15.405], [1.604, 9.748, 16.192], [6.786, 2.028, 16.247], [5.979, 7.389, 15.313], [5.92, 0.574, 12.998], [8.633, 2.348, 12.711], [9.716, 10.042, 16.21], [9.823, 5.18, 16.203], [4.651, 0.277, 15.639], [9.282, 3.658, 14.89], [0.684, 2.401, 13.289], [6.607, 9.51, 11.816], [4.864, 2.151, 12.938], [0.394, 2.45, 19.879], [2.726, 0.688, 15.469], [3.255, 2.834, 12.096], [3.038, 4.517, 15.497], [4.796, 5.719, 15.819], [3.06, 0.505, 10.679]]}, "structure_after_r2SCAN": {"cell_angstrom": [10.5, 10.5, 29.0], "elements": "O O O O Si Si O Si Si Si Si O O Si O O O O Si O O O Si O O O Si Si O Si Si Si Si O O O O Si O O O Si O Si O O O O Si O O O O O O Si Si O Si O O O O O Si O O O O Si O O Hf O O O O O O O O O O O O O O Hf O Hf O Hf O O Hf O O O O O Hf Hf O Hf O O O O O Hf O Hf Hf Hf O Hf O Hf O Hf O O O O O O Hf Hf Hf O Hf O O O Hf Hf Hf O O O O Hf Hf O O O Dy O O Dy O O Dy Dy O O O Dy Sn O Sn O Dy O O", "tags": "111001101011111101001001001001000101011101111011100000110100111010100101112111121122211222112212121121212222222112221212121211122212112121121112111111111111111111111", "positions_angstrom": [[2.095, 4.459, 13.048], [0.04, 6.072, 13.434], [9.901, 0.766, 14.356], [1.158, 9.436, 7.288], [10.282, 9.322, 8.094], [7.285, 5.937, 12.268], [5.063, 8.064, 13.063], [3.871, 9.848, 6.602], [10.093, 2.146, 13.591], [7.702, 5.45, 6.554], [4.015, 0.148, 9.489], [4.162, 6.79, 10.91], [1.268, 5.915, 11.028], [6.192, 0.253, 15.83], [6.228, 5.588, 13.391], [1.438, 3.366, 10.674], [6.388, 6.367, 6.355], [0.724, -0.037, 11.908], [8.786, 3.986, 8.947], [4.925, 8.612, 6.432], [10.193, 4.657, 9.303], [4.45, 1.598, 8.924], [5.206, 7.167, 7.115], [8.586, 9.924, 11.309], [5.641, 7.363, 8.68], [8.546, 9.056, 5.514], [3.75, 7.64, 12.235], [4.771, 2.083, 7.41], [7.656, 3.997, 5.819], [1.183, 4.752, 9.886], [1.164, 9.407, 5.676], [3.706, 4.853, 8.01], [9.131, 0.048, 5.917], [4.846, 4.942, 9.2], [3.899, 6.18, 7.075], [7.951, 3.332, 10.165], [9.299, 10.493, 7.547], [8.007, 3.251, 11.778], [4.564, 2.663, 14.52], [8.412, 4.793, 12.178], [9.624, 7.906, 7.634], [10.103, 9.524, 11.196], [2.677, 6.835, 13.168], [9.637, 7.47, 13.283], [3.111, 0.413, 13.191], [0.422, 7.996, 5.268], [2.803, 8.805, 11.682], [6.682, 6.316, 10.807], [5.329, 6.329, 9.895], [3.931, 3.467, 7.179], [6.352, 2.299, 7.278], [4.395, 0.877, 6.367], [0.125, 0.099, 5.211], [2.744, 9.601, 5.418], [7.138, 9.411, 15.796], [2.106, 3.089, 12.106], [9.46, 7.758, 5.998], [10.371, 8.132, 12.029], [7.792, 2.586, 6.625], [8.871, 6.288, 5.778], [8.05, 7.302, 12.789], [6.591, 2.998, 12.53], [7.585, 5.676, 15.791], [8.246, 1.367, 5.635], [2.323, 10.315, 11.853], [8.867, 2.793, 7.836], [5.198, 9.966, 10.322], [2.251, 5.004, 8.709], [7.91, 5.144, 8.159], [1.47, 5.91, 12.633], [3.472, 9.816, 8.19], [0.065, 9.33, 9.659], [1.82, 2.201, 17.909], [3.164, 7.445, 17.663], [1.44, 9.153, 23.278], [3.176, 3.952, 17.583], [0.627, 7.496, 17.592], [8.52, 3.901, 17.555], [5.664, 5.641, 19.271], [6.682, 5.654, 23.281], [3.149, 9.2, 19.582], [2.106, 2.143, 15.828], [1.754, 7.402, 21.461], [9.498, 9.158, 23.228], [9.494, 5.662, 23.235], [5.946, 0.342, 17.53], [8.382, 2.155, 19.558], [5.535, 0.405, 22.849], [4.285, 3.912, 21.268], [8.127, 5.658, 21.759], [5.664, 9.128, 19.347], [4.534, 7.373, 19.117], [4.285, 0.405, 21.263], [7.01, 3.907, 21.465], [7.176, 5.649, 17.849], [7.009, 0.406, 21.465], [0.605, 3.896, 17.57], [4.241, 5.665, 23.226], [8.38, 5.615, 19.57], [0.413, 5.674, 19.348], [5.539, 3.906, 22.852], [4.504, 0.387, 19.144], [7.009, 7.406, 21.467], [4.544, 3.912, 19.086], [1.758, 0.405, 21.461], [9.537, 0.406, 21.275], [9.496, 2.156, 23.23], [6.684, 9.156, 23.281], [1.755, 3.909, 21.455], [2.873, 9.154, 21.745], [4.242, 9.157, 23.218], [9.813, 0.42, 19.2], [1.881, 9.131, 17.897], [0.292, 0.404, 22.856], [9.536, 3.909, 21.276], [5.534, 7.406, 22.853], [0.624, 0.436, 17.601], [0.293, 3.905, 22.856], [8.455, 7.437, 17.71], [0.29, 7.403, 22.859], [0.44, 9.189, 19.411], [1.439, 5.651, 23.279], [8.397, 9.161, 19.642], [1.439, 2.158, 23.272], [6.016, 3.85, 17.479], [3.197, 0.406, 17.585], [7.171, 2.181, 17.882], [2.875, 5.656, 21.748], [8.125, 9.156, 21.757], [4.242, 2.157, 23.217], [9.797, 3.91, 19.17], [6.683, 2.156, 23.276], [5.672, 2.126, 19.281], [3.148, 2.157, 19.545], [8.127, 2.156, 21.755], [9.82, 7.434, 19.193], [2.874, 2.158, 21.743], [1.525, 5.561, 15.885], [8.512, 0.279, 17.629], [9.537, 7.403, 21.275], [3.169, 5.647, 19.579], [1.857, 5.771, 17.868], [7.172, 9.048, 17.979], [4.284, 7.405, 21.265], [5.934, 7.398, 17.438], [9.584, 8.047, 14.744], [6.384, 3.906, 14.894], [1.691, 9.467, 15.775], [6.906, 1.725, 15.752], [5.905, 7.13, 15.028], [6.23, 0.314, 13.104], [9.168, 2.265, 12.252], [9.84, 9.882, 15.826], [9.888, 5.076, 15.718], [4.743, -0.179, 15.292], [9.7, 3.395, 14.549], [1.151, 2.218, 13.058], [6.615, 9.293, 11.736], [4.974, 1.726, 12.83], [0.417, 2.174, 19.435], [2.886, 0.439, 15.254], [3.646, 2.748, 11.843], [3.059, 4.172, 15.231], [4.8, 5.37, 15.483], [2.794, 0.535, 10.498]]}, "notes_on_the_results": {"known_limit": "Where our DFT code holds a lanthanide's 4f shell in the core, it uses pslibrary's PAW files with an added f projector. That projector was set by agreement with VASP, so a repeat in VASP isn't wholly independent. "}, "run_times": ["melt and quench of 2 cells with the learned potential PET-MAD, 64 runs (165 atoms): 2,145 to 5,283 s each on 4 vCPUs (AMD EPYC, Intel Xeon).", "r²SCAN relaxation in our DFT code, 126 runs (165 atoms): 118 to 1,327 s each on 16 vCPUs (AMD EPYC, Intel Xeon).", "HSE06 single point in our DFT code, 4 runs (165 atoms): 868 to 1,175 s each on 16 vCPUs (AMD EPYC, Intel Xeon)."]}